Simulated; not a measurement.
{"formula": "ZrVO4", "space_group": "C2/m", "property": "lattice thermal conductivity", "of": {"temperature_K": 300}, "method": {"name": "the phonons' Boltzmann equation with three-phonon, four-phonon and isotope scattering but none by spins, and wave-like tunnelling between branches, on forces from r²SCAN+U", "program": "The DFT code, phono3py 4.13 and FourPhonon 1.3, with our own scripts for the force constants", "known_error": "In our test of r²SCAN near 300 K on 44 crystals that are bonded in three dimensions, it lay typically 13% above single crystals' measured values and 50% above polycrystals', and one in ten was off by a factor of 2. None of those was a metal or a magnet, or held hydrogen."}, "notes": ["The crystal is taken as perfectly ordered, and any mixing of its elements on one kind of site, as in a solid solution, would usually lower the conductivity, and greatly if their masses differ widely.", "The conductivity is a mean over directions, for the perfect lattice as it is at 0 K, whether or not that survives to this temperature.", "The force constants were fitted to the forces in 58 randomly displaced supercells, with Born charges found by perturbation theory with PBEsol+U, on the crystal as relaxed in that, with a U of 2.4 eV on V.", "The forces are those of the antiferromagnetic state that was calculated, at 0 K. Heat that the spins carry is left out, and so is their scattering of phonons. That scattering would lower the lattice's part, above all where the spins are disordered. In our test at 300 K, MnF₂, MnO and MnTe, and NiO and Fe₂O₃ with a U, came out at 0.7 to 1.4 times their measured conductivities, but Cr₂O₃ at 3.4 times.", "The strongest bonds set the cubic forces' share, which says little of a loosely held atom.", "The carriers' medians are weighted by the heat that each mode carries, and that of the free path needn't be the product of the other two. These medians follow whichever modes still carry the heat, so more scattering can raise them.", "Branches are counted from the lowest at each wavevector.", "The phonons' mesh has 910 wavevectors, and a listed mode's share of the heat is that of all its equivalent wavevectors together. The modes nearest Γ also stand for the longer waves that the mesh misses, so their shares, and those of the lowest frequencies, depend on the mesh.", "Tunnelling between branches is in the conductivity, and is left out of the shares of the heat and of the medians.", "The grains' walls are taken to scatter every phonon. The values by axis within one grain have the bulk crystal's tunnelling.", "An element's sites are numbered in the order in which the structure lists them.", "The heat capacity and the diffusivity too are the vibrations' alone.", "Wavevectors q are in the reciprocal axes of the conventional cell.", "The remaining notes are on the crystal's structure and ground state.", "r²SCAN+U can choose the wrong magnetic order, or give one to a crystal that really has none.", "A U can give moments to a compound with one d electron that really has none, as it does the metal SrVO₃, and VO₂, whose ions really pair."], "caution": "The crystal's structure or ground state is in some doubt; see the notes after the results.", "structure": {"cell": {"a": 12.787, "b": 3.865, "c": 6.688, "beta": 107.46}, "sites": [["Zr", "4i", 0.1047, 0, 0.2123], ["V", "4i", 0.1951, 0, 0.7961], ["O", "4i", 0.0608, 0, 0.8799], ["O", "4i", 0.1284, 0, 0.5388], ["O", "4i", 0.2654, 0, 0.1387], ["O", "4i", 0.3448, 0, 0.7664]], "relaxed_in": "r²SCAN+U (U = 1 eV on V)", "starting_structure": "a calculated one from the Alexandria database"}, "values": {"conductivity_W_per_m_K": 6.1, "conductivity_by_axis_W_per_m_K": {"a": 6.3, "b": 7.3, "c": 5.1}, "principal_conductivities_W_per_m_K": [4.5, 6.4, 7.3], "isotopically_pure_conductivity_W_per_m_K": 6.1, "conductivity_in_100_nm_grains_W_per_m_K": 4.3, "conductivity_by_axis_within_one_100_nm_grain_W_per_m_K": {"a": 4.3, "b": 5.3, "c": 3.6}, "frequency_below_which_heat_is_carried_in_100_nm_grains_cm-1": {"50%": 83, "90%": 334}, "percent_of_heat_by_the_lowest_three_branches_in_100_nm_grains": 65, "lattice_thermal_diffusivity_mm2_per_s": 2.6, "isochoric_heat_capacity_MJ_per_m3_K": 2.36, "heat_carriers": {"median_free_path_nm": 34, "median_speed_km_per_s": 3.2, "median_lifetime_ps": 8.3, "percent_of_heat_capacity_that_carries_half_the_heat": 0.97}, "frequency_below_which_heat_is_carried_cm-1": {"50%": 66, "90%": 278}, "percent_of_heat_by_frequency_cm-1": {"0 to 50": 34, "50 to 100": 37, "100 to 150": 9, "150 to 200": 4, "200 to 250": 4, "250 to 300": 4, "300 to 350": 2, "350 to 400": 1, "400 to 450": 1, "over 450": 5}, "percent_of_heat_by_branch": {"1": 34, "2": 26, "3": 15, "4": 2, "5": 2, "6": 1, "7 to 36": 20}, "modes_that_carry_the_most_heat": [{"branch": 2, "at": "q = (0, 1/13, 0)", "equivalent_wavevectors": 2, "frequency_cm-1": 22, "speed_km_per_s": 3.5, "lifetime_ps": 110, "percent_of_heat": 2.6}, {"branch": 1, "at": "q = (0, 1/13, 0)", "equivalent_wavevectors": 2, "frequency_cm-1": 17, "speed_km_per_s": 2.6, "lifetime_ps": 170, "percent_of_heat": 2.3}, {"branch": 3, "at": "q = (1/5, 0, 0)", "equivalent_wavevectors": 2, "frequency_cm-1": 41, "speed_km_per_s": 7.5, "lifetime_ps": 25, "percent_of_heat": 2.1}, {"branch": 1, "at": "q = (1/5, 0, 0)", "equivalent_wavevectors": 2, "frequency_cm-1": 13, "speed_km_per_s": 2.3, "lifetime_ps": 250, "percent_of_heat": 1.9}, {"branch": 2, "at": "q = (0, 0, 1/7)", "equivalent_wavevectors": 2, "frequency_cm-1": 22, "speed_km_per_s": 2.8, "lifetime_ps": 120, "percent_of_heat": 1.9}, {"branch": 2, "at": "q = (1/5, 1/13, 0)", "equivalent_wavevectors": 4, "frequency_cm-1": 35, "speed_km_per_s": 4.1, "lifetime_ps": 34, "percent_of_heat": 1.8}, {"branch": 1, "at": "q = (1/5, 0, −1/7)", "equivalent_wavevectors": 2, "frequency_cm-1": 23, "speed_km_per_s": 3.0, "lifetime_ps": 84, "percent_of_heat": 1.5}, {"branch": 1, "at": "q = (1/5, 1/13, 0)", "equivalent_wavevectors": 4, "frequency_cm-1": 26, "speed_km_per_s": 3.4, "lifetime_ps": 38, "percent_of_heat": 1.4}], "heat_capacity_weighted_anharmonic_linewidth_percent_of_frequency": 2.7, "cubic_forces_at_classical_thermal_displacements_percent_of_harmonic": 15, "four_phonon_percent_of_heat_carrying_phonons_scattering": 12, "tunnelling_percent_of_conductivity": 8}, "ground_state": {"method": "r²SCAN+U", "program": "dft", "energy_above_hull_meV_per_atom": 56, "magnetic_order": "antiferromagnetic", "kind_of_order_is_decided_in_this_method": false}, "notes_on_the_results": {"notes": ["The direction of the lowest principal value lies 15° from the normal to a and b.", "The conductivity would be 14% higher without four-phonon scattering, and unchanged in the relaxation-time approximation.", "Our own correction for the longest sound waves, which phono3py's mesh samples poorly, gives 11% of the conductivity.", "Tunnelling isn't calculated again for the mean values without four-phonon scattering, with one isotope of each element and in grains, but is held at 0.48 W/(m K).", "By the fitted force constants, the lowest optical mode at Γ is 106 cm⁻¹, moving the atoms mostly along b, with 70% of its kinetic energy on Zr, 15% on O and 15% on V; and the lowest mode of the waves that double the cell, at the zone-boundary point q = (1, 0, 0), is 44 cm⁻¹, moving the atoms mostly along b, with 41% of its kinetic energy on Zr, 33% on O (11% on O2) and 26% on V.", "A separate calculation of its harmonic spectrum, by frozen waves, found no imaginary mode at its own wavevectors.", "The remaining notes are on the crystal's structure and ground state.", "Another structure of this formula, one from Alexandria in space group P2/c, lies 51 meV per atom below the crystal.", "The magnetic order is undecided, since the lowest states are too close to rank with confidence.", "The gap depends on the order: in r²SCAN+U and on the same k-points, another state, with a net moment of 1.0 μB per formula unit, has a gap that is 0.08 eV narrower."]}, "run_times": {"this_property": ["Drawing of randomly displaced supercells: 2 s on 4 vCPUs (Intel Xeon).", "r²SCAN+U single point, 62 runs (spin-polarised): from 55 s (72 atoms, 10 k-points) to 6.1 min (120 atoms, 10 k-points) on 16 vCPUs, summing to 2.0 h.", "PBEsol+U single point, 4 runs (24 atoms, spin-polarised): from 11 s to 16 s (both of those: 18 k-points, light settings) on 4 vCPUs (AMD EPYC), summing to 54 s.", "PBEsol+U single point (24 atoms, 120 k-points, spin-polarised): 16 s on 16 vCPUs (AMD EPYC).", "PBEsol+U search for the lowest filling of the orbitals, 2 runs (24 atoms, 8 k-points, spin-polarised, light settings): 10 to 19 s each on 4 vCPUs (AMD EPYC).", "PBEsol+U relaxation (24 atoms, 36 k-points, spin-polarised, 7 steps): 14 s on 16 vCPUs (AMD EPYC).", "PBEsol+U single point with band energies, 3 runs (24 atoms, 120 k-points, spin-polarised): from 16 s (bands at 15 k-points) to 31 s (bands at 94 k-points) on 16 vCPUs, summing to 67 s.", "PBEsol+U DFPT permittivity and Born charges with their ground state (24 atoms, 60 k-points, 240-point k-mesh for the field's response in a reduced basis, spin-polarised): 7.8 min on 16 vCPUs (AMD EPYC).", "phono3py and FourPhonon, phonon Boltzmann transport with three-phonon scattering and randomly sampled four-phonon processes, after a fit of force constants to given forces (12 atoms, 910 three-phonon q-points): 8.4 min on 16 vCPUs (AMD EPYC).", "Together these used 37 vCPU-hours."]}}